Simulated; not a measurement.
{"series": "Capture at the levels of Y_Al–Zn_Al in α-Al₂O₃", "what_changes": "the charge", "about": "These values are gathered from the members' own records, and the series may have further members that aren't given here. A pair of members is compared in the methods that have both. The methods disagree on it if two put it in opposite orders, each by more than any stated margin, and it's otherwise too close to tell if one is within that margin. Signs are counted likewise. A percentage is null where the mean size is within the margin. Agreement between methods doesn't show that they're right.", "quantities": [{"quantity": "the level above the valence band, in eV", "methods_and_checks": ["DFT, in supercells of 120 to 224 sites, with the screened hybrid HSE06, r²SCAN with 1/ε∞ of exact exchange (DD-r²SCAN), the middle-range hybrid HISS and plain r²SCAN. Each has its own band edges and its own curves, along the line between the two charges' minima. A small v is a vacancy. HSE06's levels passed their lab check, missing 55 measured ones, mostly in Si, Ge and GaN, by 0.13 eV on average (10% of the gap), while HISS's and r²SCAN's failed it. HSE06's differences within a host missed by 0.14 eV, nearly their own mean size, its only three in oxides were about 0.4 eV too shallow, and no gate oxide or silicon nitride was checked."], "members": [{"member": "(+2/+1)", "note": "Its own record has further notes. It's outside the gap in r²SCAN.", "HSE06": 0.12, "DD-r²SCAN": 1.15, "HISS": 0.6}, {"member": "(+1/0)", "HSE06": 0.68, "DD-r²SCAN": 1.73, "HISS": 1.19}], "agreement": {"margin": 0.03, "all methods": {"on_each_member's_sign": {"disagree": 0}, "on_each_pair's_order": {"disagree": 0}}, "DD-r²SCAN against HSE06": {"on_each_member's_sign": {"disagree": 0}, "on_each_pair's_order": {"disagree": 0}, "mean_difference": 1.04, "mean_absolute_difference_as_percent_of_the_mean_size": 260.0, "mean_absolute_difference_in_changes_between_members_as_percent_of_their_mean_size": 3.6}, "HISS against HSE06": {"on_each_member's_sign": {"disagree": 0}, "on_each_pair's_order": {"disagree": 0}, "mean_difference": 0.495, "mean_absolute_difference_as_percent_of_the_mean_size": 123.7, "mean_absolute_difference_in_changes_between_members_as_percent_of_their_mean_size": 5.4}}}, {"quantity": "the mean of the two charges' relaxation energies, in eV", "methods_and_checks": ["DFT, in supercells of 120 to 224 sites, with the screened hybrid HSE06, r²SCAN with 1/ε∞ of exact exchange (DD-r²SCAN), the middle-range hybrid HISS and plain r²SCAN. Each has its own band edges and its own curves, along the line between the two charges' minima. A small v is a vacancy. These missed their lab check: 20 in HSE06, mostly in GaN, were too large by 0.17 eV on average (53% of their mean), as an offset and not a factor, though changes within a host were good to 28%."], "members": [{"member": "(+2/+1)", "note": "Its own record has further notes. HISS's rests on an extended curve.", "DD-r²SCAN": 1.7, "HISS": 1.76}, {"member": "(+1/0)", "HSE06": 1.17, "DD-r²SCAN": 1.53, "HISS": 1.5}], "agreement": {"margin": 0.03, "all methods": {"on_each_member's_sign": {"disagree": 0}, "on_each_pair's_order": {"disagree": 0}}, "HISS against DD-r²SCAN": {"on_each_member's_sign": {"disagree": 0}, "on_each_pair's_order": {"disagree": 0}, "mean_difference": 0.015, "mean_absolute_difference_as_percent_of_the_mean_size": 2.8, "mean_absolute_difference_in_changes_between_members_as_percent_of_their_mean_size": 52.9}}}, {"quantity": "the classical barrier to capturing a hole, in eV, where the level is in the gap and the curves give one under 2.5", "methods_and_checks": ["DFT, in supercells of 120 to 224 sites, with the screened hybrid HSE06, r²SCAN with 1/ε∞ of exact exchange (DD-r²SCAN), the middle-range hybrid HISS and plain r²SCAN. Each has its own band edges and its own curves, along the line between the two charges' minima. A small v is a vacancy. These missed their lab check: half of 16 in HSE06 were 0.12 to 2.3 eV where the measured activation energy is under 0.09, so a high one doesn't show that the real capture is slow."], "members": [{"member": "(+2/+1)", "note": "Its own record has further notes. DD-r²SCAN's rests on an extended curve.", "DD-r²SCAN": 0.05}, {"member": "(+1/0)", "note": "In DD-r²SCAN the carrier moves to other atoms on the way to the valence band, and the curves follow it.", "HSE06": 0.02, "DD-r²SCAN": 0.07, "HISS": 0.0}]}]}